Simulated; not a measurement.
{"formula": "Ni5SnO4(BO3)2", "space_group": "Pnma", "property": "orbital make-up of the electronic states", "method": {"name": "r²SCAN+U (U = 2.4 eV on Ni), with Löwdin's projections of the states", "program": "our DFT code", "known_error": "In our tests on eleven compounds of Cr to Ni, VASP's U, which acts on other orbitals than our DFT code's, gave the d states 1 to 9 points more of the valence edge, in one made the lowest empty state another band's, and moved the d states' centre up by up to 0.4 eV and the anion's p down by up to 0.6 in the five where those were compared, while another choice of orbitals often changes a share by 10 to 60% of itself."}, "notes": ["Our DFT code projects the states on free atoms' orbitals, made orthogonal by Löwdin's method, and our own script averages over energy, so counts and shares are approximate.", "A shell's centre is the mean energy of the middle 80% of its filled states, over all its element's atoms, and its marks are the means around their 10% and 90% points. Its count includes its share of the bonds, so a formally empty shell has one too.", "What a shell has below the lowest energy that is counted, as in the 2s bands of N, O and F, is left out, so its count can be short.", "Energies are from the valence-band top, and states are counted down to −12 eV, or −17 for Sn 5s. A shell may have gaps between its marks, so its centre is a mean and needn't be a level. Weight in a distant band can pull a mark far out, and the centre too.", "The U lowers the filled states of the shell that it acts on and raises the empty ones, so these figures depend on its size.", "The shares of the highest filled and the lowest empty state are means over any states that are degenerate with them. Those within 0.3 eV can differ, since a flatter band nearby can outweigh that state.", "The rest of the states lies in shells that aren't named, such as most elements' outer s, or in no orbital, as between the atoms. At the lowest empty state it is so large that the named shells are a poor description. Most metals' empty p shells aren't projected on, so their neighbours' counts and shares take in part of that weight.", "These states are calculated without spin–orbit coupling, which would split Sn 5p.", "The remaining notes are on the crystal's structure and ground state.", "In our tests on oxides of divalent Mn or Ni, the gap in r²SCAN with a U was mostly too narrow, by up to 1.8 eV.", "r²SCAN+U can choose the wrong magnetic order, or give one to a crystal that really has none."], "structure": {"cell": {"a": 9.314, "b": 6.115, "c": 12.295}, "sites": [["Ni", "4a", 0, 0, 0], ["Ni", "4c", 0.0091, 0.25, 0.499], ["Ni", "4c", 0.2601, 0.25, 0.386], ["Ni", "8d", 0.0024, 0.5046, 0.7176], ["Sn", "4c", 0.2404, 0.25, 0.8837], ["B", "4c", 0.2272, 0.25, 0.1423], ["B", "4c", 0.2773, 0.25, 0.6365], ["O", "4c", 0.13, 0.25, 0.6411], ["O", "4c", 0.1505, 0.25, 0.0439], ["O", "4c", 0.1509, 0.25, 0.2377], ["O", "4c", 0.3531, 0.25, 0.5409], ["O", "4c", 0.3535, 0.25, 0.7347], ["O", "4c", 0.3752, 0.25, 0.1409], ["O", "8d", 0.1045, 0.0006, 0.8568], ["O", "8d", 0.1114, 0.51, 0.4221]], "relaxed_in": "r²SCAN+U (U = 2.4 eV on Ni)", "starting_structure": "a measured one from the Crystallography Open Database"}, "values": {"filled_shells": {"Ni 3d": {"electrons_per_atom": 8.2, "centre_eV": -2.75, "lower_mark_eV": -5.4, "upper_mark_eV": -1.1}, "Sn 5s": {"electrons_per_atom": 0.6, "centre_eV": -7.12, "lower_mark_eV": -8.4, "upper_mark_eV": -2.9}, "Sn 5p": {"electrons_per_atom": 0.9, "centre_eV": -5.1, "lower_mark_eV": -7.4, "upper_mark_eV": -1.9}, "B 2p": {"electrons_per_atom": 1.0, "centre_eV": -5.55, "lower_mark_eV": -7.0, "upper_mark_eV": -2.7}, "O 2p": {"electrons_per_atom": 5.1, "centre_eV": -3.69, "lower_mark_eV": -6.9, "upper_mark_eV": -1.0}}, "shares_within_0.3_eV_of_the_valence_band_top_percent": {"O 2p": 66, "Ni 3d": 31, "the rest": 3}, "shares_within_0.3_eV_of_the_conduction_band_bottom_percent": {"Ni 3d": 76, "O 2p": 8, "B 2p": 4, "Sn 5s": 3, "the rest": 8}, "shares_of_the_highest_filled_state_percent": {"O 2p": 66, "Ni 3d": 31, "the rest": 2}, "shares_of_the_lowest_empty_state_percent": {"Sn 5s": 18, "O 2p": 9, "Ni 3d": 6, "the rest": 67}}, "ground_state": {"method": "r²SCAN+U", "program": "our DFT code", "energy_above_hull_meV_per_atom": 0, "magnetic_order": "antiferromagnetic"}, "run_times": {"this_property": ["Our DFT code, r²SCAN+U single point with density of states (72 atoms, 36 k-points, 270-point k-mesh for the density of states, spin-polarised): 11 min on 16 vCPUs (AMD EPYC)."]}}